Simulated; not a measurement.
{"formula": "Na2(OH)I", "space_group": "P2_1/m", "property": "Bader charges", "method": {"name": "r²SCAN, with Bader's analysis of the density", "program": "our DFT code", "known_error": "In our tests on over 100 crystals, our DFT code's and VASP's mean charges of an element differed by 0.01 e in the median, and by about 0.3 e at most, in perchlorates, where our DFT code's match a calculation with all the electrons."}, "notes": ["A Bader charge is not an oxidation state: in a salt it's usually smaller, and in an alloy it also counts how the atoms share the space.", "Our own script averages the atoms' charges, and gives any maximum of the density on a bond between two like atoms of a non-metal or metalloid to those atoms.", "The values leave out spin–orbit coupling.", "The remaining notes are on the crystal's structure and ground state.", "The gap in r²SCAN is typically 20 to 30% too narrow, by our tests."], "values": {"mean_charges_e": {"Na": 0.87, "O": -1.42, "H": 0.52, "I": -0.85}, "mean_basin_volumes_Å3": {"Na": 9.6, "O": 21.1, "H": 3.0, "I": 53.2}}, "structure": {"cell": {"a": 6.59, "b": 3.919, "c": 7.857, "beta": 108.14}, "sites": [["Na", "2e", 0.1811, 0.25, 0.4743], ["Na", "2e", 0.1862, 0.25, 0.8593], ["O", "2e", 0.8305, 0.25, 0.3333], ["H", "2e", 0.6765, 0.25, 0.2958], ["I", "2e", 0.6796, 0.25, 0.7975]], "relaxed_in": "r²SCAN", "starting_structure": "a calculated one, made by putting other elements into a structure from the Materials Project or the Crystallography Open Database and relaxing it with the learned potential PET-OMat"}, "ground_state": {"method": "r²SCAN", "program": "our DFT code", "energy_above_hull_meV_per_atom": 11, "magnetic_order": "none"}, "run_times": {"this_property": ["Our DFT code, r²SCAN single point with Bader charges (10 atoms, 200 k-points): 19 s on 4 vCPUs (Intel Xeon)."]}}